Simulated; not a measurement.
{"material": "amorphous Ni₆₁Si₂₃Mg₁₆", "nominal_atomic_percent": {"Mg": 16.0, "Ni": 61.0, "Si": 23.0}, "how_its_cells_were_made": "The learned potential PET-MAD-S 1.6 cooled 6 melts of about 100 atoms (starting temperature 1700 to 1900 K) at 19 to 21 K/ps, with its pressure corrected to DFT's, to 45% of their starting temperature, and then to 300 K in a few ps. VASP, in r²SCAN at one k-point, without spin, then relaxed each glass's atoms and volume at 0 K. So fast a quench leaves more disorder than a real glass has, and the composition may really crystallise or unmix.", "cell": "Number 3 of 6. One cell's values scatter about the glass's.", "atoms_in_the_cell": {"Mg": 16, "Ni": 61, "Si": 23}, "structure": {"method": "A learned potential's quench, relaxed in r²SCAN by VASP.", "cubic_cell_side_angstrom": 10.605, "positions_angstrom": {"Mg": [[8.81, 1.71, 5.94], [10.11, 8.3, 3.41], [4.73, 7.83, 8.27], [1.89, 9.16, 8.77], [2.7, 5.93, 1.62], [7.96, 2.93, 8.78], [1.46, 4.28, 7.4], [2.46, 1.3, 7.68], [3.23, 0.92, 2.41], [5.89, 8.26, 5.4], [4.88, 8.09, 2.26], [0.53, 7.49, 6.15], [0.94, 10.51, 3.37], [9.47, 1.86, 3.23], [5.57, 10.6, 3.8], [5.25, 1.69, 7.85]], "Ni": [[6.62, 0.6, 6.05], [4.34, 9.96, 6.6], [0.2, 6.3, 2.3], [7.25, 4.06, 2.48], [8.88, 3.09, 0.75], [0.96, 1.28, 5.47], [3.07, 3.15, 9.26], [6.61, 3.58, 6.61], [4.83, 6.01, 6.42], [2.67, 5.24, 5.43], [5.53, 3.61, 9.25], [5.01, 6.17, 10.54], [9.34, 10.21, 1.75], [2.26, 0.96, 10.32], [1.79, 7.07, 4.02], [4.03, 3.72, 6.89], [10.04, 5.74, 4.82], [6.84, 6.57, 1.6], [4.12, 6.52, 4.01], [6.54, 6.2, 4.12], [3.12, 7.54, 10.28], [6.38, 5.55, 8.31], [3.32, 9.1, 4.12], [7.51, 8.32, 3.24], [4.41, 4.06, 0.72], [7.86, 9.17, 9.82], [8.47, 7.59, 5.37], [0.05, 0.45, 9.43], [7.37, 7.84, 7.7], [10.39, 2.39, 7.74], [5.28, 2.49, 2.56], [7.36, 1.23, 1.98], [0.59, 4.13, 0.98], [4.69, 2.01, 5.27], [4.44, 1.76, 0.04], [7.3, 4.83, 10.51], [5.28, 4.25, 4.63], [3.36, 3.98, 3.13], [1.31, 2.64, 2.99], [9.7, 4.23, 2.86], [9.27, 6.28, 7.33], [9.08, 6.87, 9.6], [5.51, 8.73, 10.52], [2.55, 6.64, 7.71], [1.85, 9.64, 6.22], [0.76, 7.26, 0.27], [2.23, 8.37, 2.1], [8.91, 7.75, 1.23], [0.17, 3.44, 5.19], [8.14, 10.44, 4.1], [6.57, 0.68, 10.0], [10.09, 9.77, 5.38], [4.25, 10.35, 9.12], [5.26, 0.06, 1.33], [8.15, 4.13, 4.78], [9.78, 8.77, 7.95], [2.0, 5.27, 9.82], [10.06, 4.57, 9.16], [8.44, 0.41, 8.22], [0.26, 1.55, 1.05], [1.04, 9.82, 0.82]], "Si": [[2.56, 2.98, 5.08], [8.53, 6.18, 3.15], [0.78, 2.78, 9.73], [2.51, 2.98, 1.0], [7.18, 9.52, 1.41], [6.48, 2.8, 0.59], [6.33, 9.94, 8.08], [1.22, 4.83, 3.68], [3.09, 0.49, 5.08], [9.32, 4.19, 6.76], [0.05, 0.17, 7.24], [8.13, 9.59, 6.34], [3.39, 9.63, 0.49], [10.04, 8.95, 10.23], [5.24, 5.19, 2.46], [0.54, 6.64, 8.7], [6.78, 2.35, 4.3], [3.25, 7.7, 5.85], [9.32, 5.42, 0.75], [8.74, 0.91, 10.6], [4.02, 5.2, 8.66], [6.91, 7.08, 9.91], [7.2, 5.83, 6.24]]}}, "density": {"method": "The volume that VASP's r²SCAN gave after the learned potential's quench.", "known_error": "Against 31 measured amorphous metals it was 3% high on average, and its root-mean-square error in a change was 9%.", "g_per_cm3": 6.43}, "resistivity": {"method": "Calculated by the Kubo–Greenwood formula, in r²SCAN without spin, by our plane-wave PAW DFT code, at 500 eV on a shifted 3×3×3 mesh. The formula's delta function is broadened to a half-width of 0.1 eV at 1/e of its height. The conductivity is averaged over the axes. The structure is VASP's relaxed one, with no thermal motion, so the temperature enters only by the Fermi function. Spin–orbit coupling, localisation beyond the cell, and a real sample's impurities, voids and surfaces are left out.", "known_error": "It narrowly missed our bar on 93 measured amorphous metals with under 40% of Mn, Fe and Co. It was about 10% low on average, and the root-mean-square error of the logarithm was 26% (32% among films), against 53% for one constant. By a split made afterwards, the 71 that are based on transition metals give 21% against 28%, with 83% of clearly different pairs in the right order, where our bar is 85%. All ten that measure over 300 µΩ cm came out at 0.4 to 0.7 of that. Only one of the 93 held nitrogen, and none was a boride or phosphide of an early transition metal.", "cautions": ["Some of these results are doubtful; see the notes after them."], "at_300_k_microohm_cm": 123.0, "at_other_broadenings_microohm_cm": {"0.05 eV": 119.0, "0.2 eV": 130.0, "0.4 eV": 142.0}, "notes_on_the_results": {"cautions": ["In this cell, the program found no broadening at which the conductivity is level at 300 K.", "Among the checked alloys that were calculated at 100 to 200 µΩ cm, one constant did as well as this method (22%), so a small difference from another such alloy may not be real."]}}, "density_of_states": {"method": "Our sums over the same levels, in r²SCAN without spin, by our plane-wave PAW DFT code, each broadened by exp(−x²/s²) with s = 0.15 eV, and counting both spins.", "known_error": "It wasn't checked against measurements. A measured Sommerfeld coefficient is larger than the bare one, by the electrons' coupling to vibrations and spins.", "at_the_fermi_level_per_ev_and_atom": 0.54}, "run_times": ["r²SCAN ground state and Kubo–Greenwood sums in our DFT code (100 atoms): 192 s on 16 vCPUs (AMD EPYC)."]}